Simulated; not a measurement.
{"formula": "Nb2OF8", "space_group": "P2/c", "property": "band gap", "method": {"name": "HSE06, without phonons or spin–orbit coupling, but for the values that name the coupling", "program": "dft"}, "notes": ["Coordinates of k are in the reciprocal axes of the conventional cell."], "caution": "The crystal's structure or ground state is in some doubt; see the notes after the results.", "structure": {"cell": {"a": 8.514, "b": 4.965, "c": 15.336, "beta": 105.94}, "sites": [["Nb", "4g", 0.036, 0.0937, 0.1538], ["Nb", "4g", 0.422, 0.2376, 0.6197], ["O", "4g", 0.2048, 0.06, 0.6277], ["F", "2e", 0, 0.8149, 0.25], ["F", "2f", 0.5, 0.9249, 0.25], ["F", "4g", 0.0197, 0.4261, 0.0987], ["F", "4g", 0.1374, 0.069, 0.9286], ["F", "4g", 0.1485, 0.2335, 0.2775], ["F", "4g", 0.3273, 0.3804, 0.5074], ["F", "4g", 0.3518, 0.5175, 0.682], ["F", "4g", 0.3656, 0.3508, 0.8595], ["F", "4g", 0.4642, 0.105, 0.081]], "relaxed_in": "r²SCAN+rVV10", "starting_structure": "a calculated one from the Materials Project"}, "values": {"band_gap_eV": 6.38, "gap_type": "indirect, but nearly direct", "valence_top_at": "zone-boundary point k = (0.5, 0.5, 0)", "conduction_bottom_at": "zone-boundary point k = (0.5, 0, 0)", "least_direct_gap_eV": 6.39, "least_direct_gap_at": "zone-boundary point k = (0.5, 0.5, 0)", "band_gap_with_spin_orbit_eV": 6.38}, "ground_state": {"method": "r²SCAN+rVV10", "program": "dft", "energy_above_hull_meV_per_atom": 42, "band_gap_eV": 5.13, "magnetic_order": "none"}, "notes_on_the_results": {"notes": ["Spin–orbit coupling doesn't change the gap in r²SCAN on this structure, and so is taken not to change HSE06's.", "The remaining notes are on the crystal's structure and ground state.", "The crystal's relaxation moved far from the starting structure."], "on_the_method": {"known_error": "In our tests on 35 oxides of early transition metals to which it gave over 4 eV, HSE06's gap was always wider than the measured one, mostly an edge of absorption, by 1.0 eV on average."}}, "run_times": {"this_property": ["HSE06 single point with band energies (44 atoms, 8 k-points, bands at 6 k-points): 68 s on 16 vCPUs (AMD EPYC).", "r²SCAN single point (44 atoms, 18 k-points): 27 s on 4 vCPUs (Intel Xeon 6975P-C).", "r²SCAN single point (44 atoms, 64 k-points): 20 s on 16 vCPUs (AMD EPYC).", "r²SCAN single point with band energies, 3 runs (44 atoms, 18 k-points): from 12 s (bands at 11 k-points) to 29 s (bands at 60 k-points) on 16 vCPUs (AMD EPYC), summing to 67 s.", "r²SCAN+SOC single point with band energies (44 atoms, 18 k-points, with a search for the band edges over many further k-points): 51 s on 16 vCPUs (AMD EPYC).", "Together these used 57 vCPU-minutes.", "Of these, the runs added for a study of the band edges with spin–orbit coupling (methods run: r²SCAN, r²SCAN+SOC) used 39 vCPU-minutes.", "A calculation may also rest on runs that weren't added for it."]}}